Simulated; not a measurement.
{"formula": "Ba2UNpS6", "space_group": "P2_1/c", "property": "magnetic ground state among collinear orders", "method": {"name": "r²SCAN+rVV10", "program": "dft", "known_error": "On compounds of Ce, Yb and the actinides in our tests, it told rightly whether a magnet has a net moment or is an antiferromagnet in 29 of 41, and gave moments to 30 of 43 that have no magnetic order."}, "notes": ["The moments are spins alone, and a site's is that within a sphere whose radius is about 0.4 of its atom's shortest bond.", "A label such as S1 counts that element's sites, in the structure's order.", "The values with spin–orbit coupling rest on a further run, with no atom moved and the spins started along c. All the others leave it out. A small change in an actinide's spin doesn't show that the coupling matters little.", "A partly filled 5f shell has several states in r²SCAN, and a calculation can end in one that is up to 0.1 eV per atom above the lowest, with another gap and another ranking of the magnetic orders.", "The moments on uranium and neptunium are the spins alone, without the orbital moment, which opposes the spin and is usually as large or larger. The real moments on uranium and neptunium, and their order, may be quite different, or they may vanish.", "r²SCAN puts the filled 5f levels of uranium and neptunium too high and the empty ones too low, so the real gap may be much wider than r²SCAN's.", "The ground state's two gaps alone don't show whether spin–orbit coupling has inverted the bands.", "With spin–orbit coupling a gap in r²SCAN+rVV10 is usually too narrow, unless the bands are inverted, so it needn't be nearer the real one than the gap without."], "caution": "Some of these results are doubtful; see the notes after them.", "values": {"magnetic_order": "ferromagnetic", "kind_of_order_is_decided_in_this_method": true, "net_moment_μB_per_formula_unit": 5.0, "magnetisation_T": 0.21, "site_moments_μB": {"U": 1.38, "Np": 3.44, "S1": -0.06, "S2": -0.06, "S3": -0.06}, "with_spin_orbit": {"sizes_of_spin_moments_μB": {"U": 1.29, "Np": 3.27}, "net_spin_moment_μB_per_formula_unit": 4.77}, "without_it_on_the_same_k_points": {"sizes_of_spin_moments_μB": {"U": 1.38, "Np": 3.44}, "net_spin_moment_μB_per_formula_unit": 5.0}, "list_of_orders": [{"order": "parallel spins", "energy_meV_per_magnetic_atom": 0}, {"order": "spins opposed in half of the Np–U pairs at 5.18 Å, none at 5.19 Å and none of the U–U pairs at 7.19 Å", "energy_meV_per_magnetic_atom": 7.6}, {"order": "spins opposed in all of the Np–U pairs at 5.18 Å, none at 5.19 Å and none of the U–U pairs at 7.19 Å", "energy_meV_per_magnetic_atom": 14.2}, {"order": "Np opposed to U (spins opposed in all of the Np–U pairs at 5.18 Å, all at 5.19 Å and none of the U–U pairs at 7.19 Å) (1.8 μB on U)", "energy_meV_per_magnetic_atom": 183}]}, "structure": {"cell": {"a": 7.192, "b": 7.489, "c": 12.602, "beta": 124.76}, "sites": [["Ba", "4e", 0.2337, 0.0639, 0.7507], ["U", "2a", 0, 0, 0], ["Np", "2d", 0.5, 0, 0.5], ["S", "4e", 0.1457, 0.2071, 0.4525], ["S", "4e", 0.2502, 0.6953, 0.455], ["S", "4e", 0.3333, 0.0217, 0.2442]], "relaxed_in": "r²SCAN+rVV10", "starting_structure": "a calculated one from the Alexandria database"}, "ground_state": {"method": "r²SCAN+rVV10", "program": "dft", "energy_above_hull_meV_per_atom": 0}, "notes_on_the_results": {"notes": ["By their coarse meshes of k-points, the list's energies can be several meV off.", "The pairs that S bridges at over 140° are Np–S–U at 5.18 Å (151°) and 5.19 Å (149 to 150°).", "This is the lowest state found from 18 collinear starts. The list's distances and energies, per U or Np atom, are from rougher runs with fewer k-points, on the structure relaxed from parallel spins. An order that turns over less often, as with two layers up and two down, or unevenly, as with one spin in four, lies closer to parallel spins, at +7.6 meV per U or Np atom in the rougher runs, but isn't counted as the best other state. The list leaves out further states, from +17.2 up. In the list, the state at +183 is a metal."]}}